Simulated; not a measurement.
{"formula": "Sr3LaMn2Ti2O12", "space_group": "R-3m", "property": "infrared spectrum", "method": {"name": "r²SCAN+U (U = 1.7 eV on Mn and 1.4 eV on Ti), from the harmonic vibrations at Γ and the Born charges, with those charges from Berry phases, and with the electronic permittivity in HSE06", "program": "dft", "known_error": "In our tests of r²SCAN on 200 measured infrared and Raman lines of 41 crystals, half of the frequencies were within 1.6% and nine in ten within 7%, soft ones worst, but no intensity was compared with a measurement; none of those tests was on a magnet."}, "notes": ["In our tests HSE06's electronic permittivity was 5% below the measured one in MnO, and 7 to 25% below PBEsol+U's in four oxides.", "By symmetry, the optical modes are 5A1g + 6Eg, seen in Raman spectra alone; 10A2u + 13Eu, seen in infrared spectra alone; and 3A1u + A2g, seen in neither.", "Only a few kinds of bond are examined in naming a mode's motion, so it may also stretch others.", "The magnetic order has less symmetry than the atoms, and the modes are averaged over its domains, so any splitting that it causes is left out.", "The lines are at their harmonic, transverse frequencies, and a negative one is imaginary. Stability away from Γ wasn't calculated. Intensities are areas, averaged over directions and for a mole of the formula as it's written. A relative one has the largest as 100, and is null where symmetry forbids the line. Brackets give the direction of the field that is absorbed. Only the main shares of the kinetic energy are given.", "The remaining notes are on the crystal's structure and ground state.", "In our tests on oxides, the gap in r²SCAN with a U missed measured ones by 0.5 eV on average, and was about as often too wide as too narrow.", "r²SCAN+U can choose the wrong magnetic order, or give one to a crystal that really has none."], "caution": "The crystal's structure or ground state is in some doubt; see the notes after the results.", "values": {"infrared_active_lines": 23, "strongest_line_cm-1": null, "as_calculated_for_the_unstable_structure": {"strongest_line_cm-1": 253, "its_intensity_km_per_mol": 8904, "total_intensity_km_per_mol": 36781, "highest_polar_longitudinal_frequency_cm-1": 835, "lines": [{"frequency_cm-1": -106, "symmetry": "A1u", "relative_intensity": null, "raman_active": false, "kinetic_energy": "O 100%"}, {"frequency_cm-1": -98, "symmetry": "Eu (⊥ c)", "relative_intensity": 0, "raman_active": false, "kinetic_energy": "O 99%"}, {"frequency_cm-1": 88, "symmetry": "Eu (⊥ c)", "relative_intensity": 0, "raman_active": false, "kinetic_energy": "La 72%, Sr 18%"}, {"frequency_cm-1": 91, "symmetry": "A2u (∥ c)", "relative_intensity": 16, "raman_active": false, "kinetic_energy": "La 62%, Sr 17%"}, {"frequency_cm-1": 115, "symmetry": "Eg", "relative_intensity": null, "raman_active": true, "kinetic_energy": "Sr 84%"}, {"frequency_cm-1": 121, "symmetry": "A2u (∥ c)", "relative_intensity": 6, "raman_active": false, "kinetic_energy": "Sr 76%"}, {"frequency_cm-1": 126, "symmetry": "Eu (⊥ c)", "relative_intensity": 16, "raman_active": false, "kinetic_energy": "Sr 65%, O 19%"}, {"frequency_cm-1": 128, "symmetry": "A1g", "relative_intensity": null, "raman_active": true, "kinetic_energy": "Sr 96%"}, {"frequency_cm-1": 146, "symmetry": "Eu (⊥ c)", "relative_intensity": 24, "raman_active": false, "kinetic_energy": "Sr 68%, O 24%"}, {"frequency_cm-1": 148, "symmetry": "A2u (∥ c)", "relative_intensity": 9, "raman_active": false, "kinetic_energy": "Sr 72%, O 18%"}, {"frequency_cm-1": 166, "symmetry": "Eu (⊥ c)", "relative_intensity": 3, "raman_active": false, "kinetic_energy": "O 81%"}, {"frequency_cm-1": 168, "symmetry": "A1u", "relative_intensity": null, "raman_active": false, "kinetic_energy": "O 100%"}, {"frequency_cm-1": 171, "symmetry": "Eg", "relative_intensity": null, "raman_active": true, "kinetic_energy": "O 76%"}, {"frequency_cm-1": 200, "symmetry": "A2g", "relative_intensity": null, "raman_active": false, "kinetic_energy": "O 100%"}, {"frequency_cm-1": 253, "symmetry": "Eu (⊥ c)", "relative_intensity": 100, "raman_active": false, "kinetic_energy": "Ti 48%, O 43%", "motion": "stretches Ti–O"}, {"frequency_cm-1": 263, "symmetry": "A1u", "relative_intensity": null, "raman_active": false, "kinetic_energy": "O 100%"}, {"frequency_cm-1": 267, "symmetry": "Eu (⊥ c)", "relative_intensity": 22, "raman_active": false, "kinetic_energy": "O 84%"}, {"frequency_cm-1": 273, "symmetry": "A2u (∥ c)", "relative_intensity": 62, "raman_active": false, "kinetic_energy": "Ti 61%, O 25%"}, {"frequency_cm-1": 292, "symmetry": "A1g", "relative_intensity": null, "raman_active": true, "kinetic_energy": "Mn 48%, O 30%, Ti 20%"}, {"frequency_cm-1": 300, "symmetry": "A2u (∥ c)", "relative_intensity": 19, "raman_active": false, "kinetic_energy": "O 50%, Mn 44%"}, {"frequency_cm-1": 333, "symmetry": "Eg", "relative_intensity": null, "raman_active": true, "kinetic_energy": "O 48%, Mn 35%, Ti 16%"}, {"frequency_cm-1": 340, "symmetry": "Eu (⊥ c)", "relative_intensity": 14, "raman_active": false, "kinetic_energy": "O 69%, Mn 28%"}, {"frequency_cm-1": 376, "symmetry": "Eu (⊥ c)", "relative_intensity": 1, "raman_active": false, "kinetic_energy": "O 60%, Mn 30%"}, {"frequency_cm-1": 387, "symmetry": "Eg", "relative_intensity": null, "raman_active": true, "kinetic_energy": "O 69%, Mn 19%"}, {"frequency_cm-1": 401, "symmetry": "A2u (∥ c)", "relative_intensity": 18, "raman_active": false, "kinetic_energy": "O 77%, Mn 17%", "motion": "stretches Mn–O"}, {"frequency_cm-1": 410, "symmetry": "Eg", "relative_intensity": null, "raman_active": true, "kinetic_energy": "Ti 66%, Mn 33%"}, {"frequency_cm-1": 414, "symmetry": "A1g", "relative_intensity": null, "raman_active": true, "kinetic_energy": "Ti 45%, Mn 45%"}, {"frequency_cm-1": 424, "symmetry": "A2u (∥ c)", "relative_intensity": 0, "raman_active": false, "kinetic_energy": "O 97%"}, {"frequency_cm-1": 428, "symmetry": "Eu (⊥ c)", "relative_intensity": 0, "raman_active": false, "kinetic_energy": "O 98%"}, {"frequency_cm-1": 481, "symmetry": "A2u (∥ c)", "relative_intensity": 0, "raman_active": false, "kinetic_energy": "O 89%"}, {"frequency_cm-1": 482, "symmetry": "A1g", "relative_intensity": null, "raman_active": true, "kinetic_energy": "O 70%, Ti 26%"}, {"frequency_cm-1": 486, "symmetry": "Eu (⊥ c)", "relative_intensity": 6, "raman_active": false, "kinetic_energy": "O 99%", "motion": "stretches Mn–O"}, {"frequency_cm-1": 533, "symmetry": "Eu (⊥ c)", "relative_intensity": 11, "raman_active": false, "kinetic_energy": "O 100%", "motion": "stretches Ti–O"}, {"frequency_cm-1": 547, "symmetry": "Eg", "relative_intensity": null, "raman_active": true, "kinetic_energy": "O 98%", "motion": "stretches Mn–O and Ti–O"}, {"frequency_cm-1": 563, "symmetry": "A2u (∥ c)", "relative_intensity": 35, "raman_active": false, "kinetic_energy": "O 97%", "motion": "stretches Mn–O and Ti–O"}, {"frequency_cm-1": 565, "symmetry": "Eu (⊥ c)", "relative_intensity": 51, "raman_active": false, "kinetic_energy": "O 96%", "motion": "stretches Mn–O"}, {"frequency_cm-1": 792, "symmetry": "A1g", "relative_intensity": null, "raman_active": true, "kinetic_energy": "O 91%", "motion": "stretches Ti–O and Mn–O"}, {"frequency_cm-1": 832, "symmetry": "A2u (∥ c)", "relative_intensity": 0, "raman_active": false, "kinetic_energy": "O 97%", "motion": "stretches Ti–O"}]}}, "structure": {"cell": {"a": 5.497, "c": 26.894}, "sites": [["Sr", "3a", 0, 0, 0], ["Sr", "6c", 0, 0, 0.2489], ["La", "3b", 0, 0, 0.5], ["Mn", "6c", 0, 0, 0.1254], ["Ti", "6c", 0, 0, 0.3753], ["O", "9d", 0.5, 0, 0.5], ["O", "9e", 0.5, 0, 0], ["O", "18h", 0.1646, 0.8354, 0.5817]], "relaxed_in": "r²SCAN+U (U = 1.7 eV on Mn and 1.4 eV on Ti)", "starting_structure": "a calculated one from the Alexandria database"}, "ground_state": {"method": "r²SCAN+U", "program": "dft", "energy_above_hull_meV_per_atom": 16, "magnetic_order": "antiferromagnetic"}, "notes_on_the_results": {"notes": ["No line or strength counts as a value, since the structure is unstable.", "The Born charges, as means over directions and each element's atoms, are 2.61 for Sr, 4.02 for La, 3.91 for Mn, 7.61 for Ti and −2.91 for O. A line's dipole needn't follow from the mean Born charges, since their principal values run from 2.95 to 4.38 for Mn and from −6.38 to −0.48 for O.", "An imaginary frequency means that in r²SCAN+U the crystal would distort along that vibration. Moving the atoms along the vibration at 106i cm⁻¹ would lower the space group to R32.", "The remaining notes are on the crystal's structure and ground state.", "Another structure of this formula, one from the Materials Project in space group P1, lies 5 meV per atom below the crystal.", "In its magnetic order, a distortion strains the crystal by up to 1.5% and shifts atoms by up to 0.10 Å, which is averaged out in the structure that is given."]}, "run_times": {"this_property": ["r²SCAN+U finite-difference Γ-point phonons with their ground state (40 atoms, 54 k-points, spin-polarised): 22 min on 16 vCPUs (AMD EPYC).", "r²SCAN+U single point with Berry-phase polarisation, 37 runs (40 atoms, 112 k-points, spin-polarised): 35 s to 2.9 min each on 16 vCPUs (AMD EPYC), summing to 76 min.", "HSE06 single point (40 atoms, 16 k-points, spin-polarised): 72 s on 16 vCPUs (AMD EPYC).", "HSE06 DFPT permittivity and Born charges with their ground state (40 atoms, 16 k-points, further k-points of its own for the field's response, spin-polarised): 51 min on 32 vCPUs (AMD EPYC).", "Together these used 53 vCPU-hours."]}}